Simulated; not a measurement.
{"formula": "Mg2Cr2O7", "space_group": "C2/m", "property": "relaxed structure and formation energy", "method": {"name": "r²SCAN+U (U = 1 eV on Cr)", "program": "dft", "known_error": "On oxides and halides with a U in our tests, it missed measured formation enthalpies by 0.03 eV per atom and volumes by 1% on average. Its competing phases and elements may have used any of our builds. Put on one zero, their energies agreed within 0.13 meV per atom in nine of ten, but about one magnetic run in fifty ended in another state."}, "notes": ["A learned potential took the relaxation's first steps, and DFT finished it. No distortion of lower symmetry was looked for, except any that an order of spins or orbitals brings, so the crystal may be unstable against one.", "The hull is built from a list of measured and predicted phases of these elements, in the same method. Most of those were relaxed by a learned potential and then loosely by DFT, which in a few left the potential's cell as it was.", "The energies of the metals with a U, and of O₂, F₂ and Cl₂, each have a shift that is fitted to measured formation enthalpies.", "A label such as O1 counts that element's sites, in the structure's order.", "The formation energy is relative to hcp Mg, Cr's fitted energy and O₂'s fitted energy.", "r²SCAN+U can choose the wrong magnetic order, or give one to a crystal that really has none."], "caution": "Some of these results are doubtful; see the notes after them.", "values": {"formation_energy_eV_per_atom": -2.264, "energy_above_hull_meV_per_atom": 80, "band_gap_eV": 0.42, "gap_is_direct": false, "least_direct_gap_eV": 0.48, "density_g_per_cm3": 3.41, "volume_Å3_per_atom": 11.72, "magnetic_order": "ferromagnetic", "kind_of_order_is_decided_in_this_method": false, "net_moment_μB_per_formula_unit": 2.0, "dimensions_of_bonding": 3, "is_polar": false, "nearest_neighbours_Å": {"Cr–O": 1.69, "Mg–O": 2.04}, "neighbours": {"Mg": "6 O (2 at 2.04 and 4 at 2.11 Å)", "Cr": "5 O (4 at 1.69 to 1.76 and 1 at 2.16 Å) [CrO₅ trigonal bipyramid]", "O1": "2 Cr at 1.72 Å (180° apart)", "O2": "2 Cr at 1.76 and 2.16 Å and 2 Mg at 2.11 Å", "O3": "1 Cr at 1.69 Å and 2 Mg at 2.04 and 2.11 Å"}, "shortest_distances_of_other_pairs_Å": {"Cr–Cr": 3.03, "Mg–Cr": 3.11, "Mg–Mg": 3.21}, "lowest_mixture_of_other_formulas": [{"formula": "MgCrO4", "space_group": "Cmcm", "share_of_atoms": 0.727, "formation_energy_eV_per_atom": -2.205, "structure_is_from": "the Materials Project"}, {"formula": "MgCr2O4", "space_group": "Fd-3m", "share_of_atoms": 0.212, "formation_energy_eV_per_atom": -2.621, "structure_is_from": "the Materials Project"}, {"formula": "MgO", "space_group": "Fm-3m", "share_of_atoms": 0.061, "formation_energy_eV_per_atom": -3.047, "structure_is_from": "the Materials Project"}], "energy_above_that_mixture_meV_per_atom": 80}, "structure": {"cell": {"a": 6.109, "b": 8.725, "c": 4.924, "beta": 100.74}, "sites": [["Mg", "4g", 0, 0.3161, 0], ["Cr", "4i", 0.2511, 0, 0.3893], ["O", "2c", 0, 0, 0.5], ["O", "4i", 0.4227, 0, 0.7191], ["O", "8j", 0.2258, 0.1638, 0.2032]], "relaxed_in": "r²SCAN+U (U = 1 eV on Cr)", "before_relaxation": {"source": "a calculated one from the Alexandria database", "space_group": "C2/c", "cell": {"a": 7.561, "b": 8.436, "c": 10.136, "beta": 110.23}, "sites": [["Mg", "8f", 0.0554, 0.1778, 0.482], ["Cr", "8f", 0.196, 0.487, 0.7112], ["O", "4e", 0, 0.5933, 0.25], ["O", "8f", 0.1175, 0.0026, 0.6322], ["O", "8f", 0.1322, 0.3482, 0.1169], ["O", "8f", 0.2419, 0.3415, 0.6056]]}}, "notes_on_the_results": {"notes": ["The crystal's relaxation moved far from the starting structure.", "The crystal's relaxation began in space group C2/c with 22 atoms in the primitive cell, and ended within 0.03 Å of the higher symmetry of space group C2/m.", "Through its 6 O, Mg shares edges with 3 Mg and 2 Cr, and corners with 4 Cr. Through its 5 O, Cr shares edges with 2 Mg and 1 Cr, and corners with 4 Mg and 1 Cr (Cr–O–Cr 180°).", "Another structure of this formula, one built by analogy with a form of Mg₂V₂O₇, in space group P-1, lies 33 meV per atom below the crystal. That structure has a formation energy of −2.297 eV per atom and 11.9 Å³ per atom, and is listed with 22 atoms in its primitive cell. On its own mesh of k-points, that structure's gap is 0.4 eV in r²SCAN+U (a full calculation may find another magnetic order, and a gap that differs by about 1 eV).", "The magnetic order is undecided, since the lowest states are too close to rank with confidence.", "Occupations of the d shells' natural orbitals, out of 1 for each spin, with U = 1 eV on Cr: Cr, majority 0.73, 0.72, 0.44 × 2, 0.39 and minority 0.37 × 2, 0.35, 0.24, 0.23.", "The electrons with a U may settle in several states, and this is the lowest that a search found in this cell.", "The band gap is indirect, from the zone-boundary point k = (0, 1, 0) to Γ. Both edges of the gap belong to the majority spin. The least direct gap within one spin lies at Γ. Here k is in the reciprocal axes of the conventional cell.", "In our tests on oxides of tetravalent or pentavalent Cr, so narrow a gap in r²SCAN with a U was typically a quarter of HSE06's. So it may be several times too narrow, though the only one that we could set against measurement was too wide."]}, "run_times": {"relaxation_and_ground_state": ["The learned potential PET-OMat, first guess at the structure, which DFT may not use (22 atoms): 9 s on 4 vCPUs (Intel Xeon).", "r²SCAN+U single point, 8 runs (22 atoms): from 11 s (48 k-points, light settings) to 21 s (30 k-points, spin-polarised) on 4 vCPUs, summing to 2.0 min.", "r²SCAN+U single point, 28 runs (spin-polarised): from 7 s (22 atoms, 72 k-points, light settings) to 29 s (22 atoms, 192 k-points) on 16 vCPUs, summing to 6.5 min.", "r²SCAN+U search for the lowest filling of the orbitals, 2 runs (22 atoms, spin-polarised, light settings): 17 s (12 k-points) and 76 s (9 k-points) on 4 vCPUs (Intel Xeon).", "r²SCAN+U relaxation, 6 runs (spin-polarised): from 56 s (22 atoms, 75 k-points, 17 steps) to 2.9 min (22 atoms, 75 k-points, 18 steps) on 16 vCPUs, summing to 8.8 min.", "r²SCAN+U single point with band energies, 2 runs (11 atoms, 288 k-points, spin-polarised): 12 s (bands at 19 k-points) and 30 s (bands at 304 k-points) on 16 vCPUs (AMD EPYC).", "Together these used 4.5 vCPU-hours."]}}